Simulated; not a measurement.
{"formula": "La4SnSe3", "space_group": "I4/mmm", "property": "relaxed structure and formation energy", "method": {"name": "r²SCAN+rVV10", "program": "dft"}, "notes": ["A learned potential took the relaxation's first steps, and DFT finished it. No distortion of lower symmetry was looked for, except any that an order of spins or orbitals brings, so the crystal may be unstable against one.", "The values with spin–orbit coupling rest on a further run, with no atom moved. All the others leave it out.", "The hull is built from a list of measured and predicted phases of these elements, in the same method. Most of those were relaxed by a learned potential and then loosely by DFT, which in a few left the potential's cell as it was.", "The states at the Fermi level are averaged over about 0.1 eV.", "A label such as La1 counts that element's sites, in the structure's order.", "The formation energy is relative to double hcp La, grey Sn and trigonal Se.", "Our list of phases has no other structure of this formula, so none was compared."], "values": {"formation_energy_eV_per_atom": -1.958, "energy_above_hull_meV_per_atom": 0, "cohesive_energy_eV_per_atom": 5.52, "band_gap_eV": 0.0, "states_at_fermi_level_per_eV_per_atom": 0.41, "unenhanced_sommerfeld_coefficient_mJ_per_K2_per_mol_of_atoms": 0.98, "density_g_per_cm3": 6.3, "volume_Å3_per_atom": 30.04, "magnetic_order": "none", "formation_energy_with_spin_orbit_eV_per_atom": -1.959, "band_gap_with_spin_orbit_eV": 0.0, "states_at_fermi_level_with_spin_orbit_per_eV_per_atom": 0.41, "dimensions_of_bonding": 3, "is_polar": false, "nearest_neighbours_Å": {"La–Se": 3.06, "La–Sn": 3.11}, "neighbours": {"La1": "4 Se at 3.11 Å and 2 Sn at 3.11 Å", "La2": "5 Se (1 at 3.06 and 4 at 3.11 Å) and 1 Sn at 3.16 Å", "Sn": "6 La (4 at 3.11 and 2 at 3.16 Å) [octahedron]", "Se1": "6 La (2 at 3.06 and 4 at 3.11 Å)", "Se2": "6 La at 3.11 Å"}, "lowest_mixture_of_other_formulas": [{"formula": "La5SnSe4", "space_group": "I4/m", "share_of_atoms": 0.938, "formation_energy_eV_per_atom": -2.019, "structure_is_from": "Alexandria"}, {"formula": "LaSn", "space_group": "Cmcm", "share_of_atoms": 0.062, "formation_energy_eV_per_atom": -0.943, "structure_is_from": "the Materials Project"}], "energy_above_that_mixture_meV_per_atom": -6}, "structure": {"cell": {"a": 6.219, "c": 12.427}, "sites": [["La", "4c", 0, 0.5, 0], ["La", "4e", 0, 0, 0.2541], ["Sn", "2a", 0, 0, 0], ["Se", "2b", 0, 0, 0.5], ["Se", "4d", 0, 0.5, 0.25]], "relaxed_in": "r²SCAN+rVV10", "before_relaxation": {"source": "a calculated one from the Alexandria database", "space_group": "I4/mmm", "cell": {"a": 6.236, "c": 12.474}, "sites": [["La", "4c", 0, 0.5, 0], ["La", "4e", 0, 0, 0.2547], ["Sn", "2a", 0, 0, 0], ["Se", "2b", 0, 0, 0.5], ["Se", "4d", 0, 0.5, 0.25]]}}, "notes_on_the_results": {"notes": ["Through its 4 Se, La1 shares edges with 4 La, and corners with 12 La (La–Se–La 90 to 180°). Through its 5 Se, La2 shares edges with 8 La, and corners with 9 La (La–Se–La 91 to 180°). That count leaves out Sn.", "The relaxed crystal is itself among the listed phases, one from Alexandria.", "No lower state came from starting with parallel spins."], "on_the_method": {"known_error": "On compounds with a large volume per atom in our tests, it missed measured formation enthalpies by 0.06 eV per atom and volumes by 1.7% on average. Its competing phases and elements may have used any of our builds. Put on one zero, their energies agreed within 0.13 meV per atom in nine of ten, but about one magnetic run in fifty ended in another state."}}, "run_times": {"relaxation_and_ground_state": ["The learned potential PET-MAD, first guess at the structure, which DFT may not use (8 atoms): 12 s on 4 vCPUs (Intel Xeon).", "r²SCAN+rVV10 single point, 5 runs (8 atoms): from 5 s (147 k-points, light settings) to 10 s (392 k-points) on 4 vCPUs (AMD EPYC), summing to 39 s.", "r²SCAN+rVV10 relaxation (8 atoms, 147 k-points, 5 steps): 11 s on 16 vCPUs (AMD EPYC).", "r²SCAN+rVV10 single point with band energies (8 atoms, 200 k-points, bands at 102 k-points): 13 s on 16 vCPUs (AMD EPYC).", "r²SCAN+rVV10 single point with density of states (8 atoms, 75 k-points, 600-point k-mesh for the density of states): 19 s on 4 vCPUs (AMD EPYC).", "r²SCAN+rVV10+SOC single point with density of states (8 atoms, 75 k-points, 600-point k-mesh for the density of states): 24 s on 16 vCPUs (AMD EPYC).", "Together these used 17 vCPU-minutes."]}}